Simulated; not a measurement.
{"formula": "GdFe3(BO3)4", "space_group": "P3_121", "property": "altermagnetism and spin splitting", "method": {"name": "r²SCAN+U (U = 2.5 eV on Fe)", "program": "dft", "known_error": "Its classing of a given order agreed with a second analysis for all 137 antiferromagnets in our tests, so it is as sure as the calculated order and structure."}, "notes": ["The remaining notes are on the crystal's structure and ground state.", "In our tests on oxides, the gap in r²SCAN with a U missed measured ones by 0.5 eV on average, and was about as often too wide as too narrow.", "r²SCAN+U can choose the wrong magnetic order, or give one to a crystal that really has none."], "values": {"is_altermagnet": false, "largest_spin_moment_within_a_sphere_μB": 6.9}, "structure": {"cell": {"a": 9.562, "c": 7.599}, "sites": [["Gd", "3a", 0.3339, 0, "1/3"], ["Fe", "3a", 0.8837, 0, "1/3"], ["Fe", "6c", 0.2122, 0.6637, 0.9897], ["B", "3b", 0.3318, 0, "5/6"], ["B", "3b", 0.7784, 0, "5/6"], ["B", "6c", 0.1236, 0.6749, 0.4868], ["O", "3b", 0.1879, 0, "5/6"], ["O", "3b", 0.922, 0, "5/6"], ["O", "6c", 0.0101, 0.535, 0.8532], ["O", "6c", 0.1207, 0.8151, 0.5133], ["O", "6c", 0.1448, 0.4748, 0.1584], ["O", "6c", 0.1462, 0.7846, 0.147], ["O", "6c", 0.2745, 0.6921, 0.4642]], "relaxed_in": "r²SCAN+U (U = 2.5 eV on Fe)", "starting_structure": "a measured one from the Crystallography Open Database"}, "ground_state": {"method": "r²SCAN+U", "program": "dft", "energy_above_hull_meV_per_atom": 9, "magnetic_order": "antiferromagnetic"}, "notes_on_the_results": {"notes": ["In the calculated order, Fe spins are opposed in all of the Fe1–Fe1 pairs at 3.18 Å and in all of the Fe2–Fe2 pairs at 3.22 Å. In the calculated order, Gd spins are opposed in all of the Gd–Gd pairs at 6.07 Å and in none at 7.49 Å. An element's sites are numbered as they come in the structure. The real crystal's pattern can be another.", "It isn't an altermagnet, since a translation takes one spin's atoms to the other's, which makes the two spins' bands the same at every k-point. None of the orders that were searched is one."]}}